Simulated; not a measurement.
{"series": "Ions by the loss of X from Ga(OH2)X2, in the gas", "what_changes": "the ligand X", "about": "These values are gathered from the members' own records, and the series may have further members that aren't given here. A pair of members is compared in the methods that have both. The methods disagree on it if two put it in opposite orders, each by more than any stated margin, and it's otherwise too close to tell if one is within that margin. Signs are counted likewise. A percentage is null where the mean size is within the margin. Agreement between methods doesn't show that they're right.", "quantities": [{"quantity": "the threshold at 0 K of dissociative attachment, with the electron on what is lost, in eV"}, {"quantity": "the threshold at 0 K of dissociative ionisation, in eV", "methods_and_checks": ["A threshold is the least energy that an electron has to bring for the parts at rest, with no barrier or resonance calculated, and a negative one means that the step gives out energy. Single points in PySCF, in a triple-zeta basis with diffuse functions (quadruple zeta for CCSD(T)), on ωB97X-D3(BJ) structures, with a shared spin–orbit shift and, unless the value is vertical, zero-point energy. A member may never have been made. Each ion has the lowest form that any start reached. Other isomers weren't searched for, and may lie lower. The check that follows covers only the members that are marked as within it. On 16 measured thresholds of dissociative ionisation (of halomethanes, three hydrides and three carbonyls), ωB97M-V is off by a mean of 0.25 eV (2.1%), which passes the limit of 3% that was set beforehand, as do its trends."], "members": [{"member": "e⁻ + GaH2(OH2) → GaH(OH2)⁺ + H + 2 e⁻ (X = H)", "ωB97M-V": 9.11, "PBE0-D3(BJ)": 9.06, "r²SCAN-D4": 9.19, "B2GP-PLYP-D3(BJ)": 9.02, "CCSD(T)": 9.18}, {"member": "e⁻ + GaMe2(OH2) → GaMe(OH2)⁺ + CH3 + 2 e⁻ (X = Me)", "ωB97M-V": 8.44, "PBE0-D3(BJ)": 8.4, "r²SCAN-D4": 8.34, "B2GP-PLYP-D3(BJ)": 8.38, "CCSD(T)": 8.51}, {"member": "e⁻ + GaCl2(OH2) → GaCl(OH2)⁺ + Cl + 2 e⁻ (X = Cl)", "ωB97M-V": 10.94, "PBE0-D3(BJ)": 10.93, "r²SCAN-D4": 11.05, "B2GP-PLYP-D3(BJ)": 10.86, "CCSD(T)": 10.94}], "agreement": {"margin": 0.05, "all methods": {"on_each_member's_sign": {"agree": 3, "disagree": 0}, "on_each_pair's_order": {"agree": 3, "disagree": 0}}, "PBE0-D3(BJ) against ωB97M-V": {"on_each_member's_sign": {"agree": 3, "disagree": 0}, "on_each_pair's_order": {"agree": 3, "disagree": 0}, "mean_difference": -0.0333, "mean_absolute_difference_as_percent_of_the_mean_size": 0.4, "mean_absolute_difference_in_changes_between_members_as_percent_of_their_mean_size": 1.6}, "r²SCAN-D4 against ωB97M-V": {"on_each_member's_sign": {"agree": 3, "disagree": 0}, "on_each_pair's_order": {"agree": 3, "disagree": 0}, "mean_difference": 0.03, "mean_absolute_difference_as_percent_of_the_mean_size": 1.0, "mean_absolute_difference_in_changes_between_members_as_percent_of_their_mean_size": 8.4}, "B2GP-PLYP-D3(BJ) against ωB97M-V": {"on_each_member's_sign": {"agree": 3, "disagree": 0}, "on_each_pair's_order": {"agree": 3, "disagree": 0}, "mean_difference": -0.0767, "mean_absolute_difference_as_percent_of_the_mean_size": 0.8, "mean_absolute_difference_in_changes_between_members_as_percent_of_their_mean_size": 1.2}, "CCSD(T) against ωB97M-V": {"on_each_member's_sign": {"agree": 3, "disagree": 0}, "on_each_pair's_order": {"agree": 3, "disagree": 0}, "mean_difference": 0.0467, "mean_absolute_difference_as_percent_of_the_mean_size": 0.5, "mean_absolute_difference_in_changes_between_members_as_percent_of_their_mean_size": 2.8}}}, {"quantity": "the threshold at 0 K of dissociative attachment, with the electron on what remains, in eV"}]}